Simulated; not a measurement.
{"formula": "TaW2Se2S4", "space_group": "P3m1", "property": "plasma frequency and Fermi velocity", "method": {"name": "r²SCAN+rVV10", "program": "The DFT code and BoltzTraP2 26.3.1", "known_error": "In our tests on 28 metals, its plasma frequencies missed the measured ones by 13% in the median and were mostly too high, most of all in the magnets Fe and FeSn, at 1.7 and 2.6 times the measured."}, "notes": ["BoltzTraP2 interpolated the bands from 355 irreducible k-points. The sums over the Fermi surface are at 300 K, without spin–orbit coupling. The plasma frequency is Drude's, unscreened. All electrons are taken to have one mean free path λ, which isn't calculated. Correlations that make electrons heavier are left out.", "These are the figures of the magnetic order that is given, and can change much with that order.", "The remaining notes are on the crystal's structure and ground state.", "The magnetic orders were compared without spin–orbit coupling, which is strong on Ta, and can change which is lowest.", "r²SCAN+rVV10 can give a metal moments that are too large, or that the real one lacks, and can choose the wrong order."], "caution": "Some of these results are doubtful; see the notes after them.", "structure": {"cell": {"a": 3.258, "c": 19.56}, "sites": [["Ta", "1a", 0, 0, 0], ["W", "1a", 0, 0, 0.3564], ["W", "1b", "1/3", "2/3", 0.6723], ["Se", "1b", "1/3", "2/3", 0.0887], ["Se", "1b", "1/3", "2/3", 0.9114], ["S", "1a", 0, 0, 0.5939], ["S", "1a", 0, 0, 0.7507], ["S", "1b", "1/3", "2/3", 0.2781], ["S", "1b", "1/3", "2/3", 0.4349]], "relaxed_in": "r²SCAN+rVV10", "starting_structure": "a calculated one from the Alexandria database"}, "values": {"plasma_frequency_eV": 1.38, "rms_fermi_velocity_1e5_m_per_s": 3.36, "resistivity_times_mean_free_path_1e-16_ohm_m2": 88.4, "lowest_plasma_frequency_eV": 0.12, "highest_plasma_frequency_eV": 1.69, "resistivity_times_mean_free_path_along_best_axis_1e-16_ohm_m2": 59.2, "resistivity_times_mean_free_path_along_worst_axis_1e-16_ohm_m2": null, "spin_polarisation_of_current_percent": -39}, "ground_state": {"method": "r²SCAN+rVV10", "program": "dft", "energy_above_hull_meV_per_atom": 62, "magnetic_order": "ferromagnetic", "kind_of_order_is_decided_in_this_method": false}, "notes_on_the_results": {"notes": ["The plasma frequency is 1.69 eV in the ab plane and 0.12 along c, with a root mean square of 1.38.", "The resistivity times λ is 59.2 × 10⁻¹⁶ Ω m² in the ab plane and 6500 along c, with a harmonic mean of 88.4. A product of over 999 isn't given as a value, since it is only rough, and the k-mesh's noise can make it far too low.", "The mean plasma frequency is 0.76 eV for the majority spin and 1.15 eV for the minority spin, which add in squares. In these sums the two spins have 0.06 and 0.07 states per eV and atom, with root-mean-square velocities of 2.71 and 3.84 × 10⁵ m/s. With one relaxation time, the current's spin polarisation is 39%, in favour of the minority spin.", "A plasma frequency under 0.2 eV may be mostly the k-mesh's noise.", "In this method it has few carriers, whose number rests on a slight overlap of the bands, so these figures are only rough.", "The remaining notes are on the crystal's structure and ground state.", "The magnetic order is undecided, since the lowest states are too close to rank with confidence."]}, "run_times": {"this_property": ["r²SCAN+rVV10 single point with band energies, 5 runs (9 atoms, 450 k-points, spin-polarised): from 20 s (bands at 54 k-points) to 51 s (bands at 320 k-points) on 16 vCPUs, summing to 3.3 min.", "BoltzTraP2, band interpolation and Boltzmann transport, 3 runs (9 atoms, 10 bands): from 3 s (355 irreducible k-points) to 4 s (165 irreducible k-points) on 4 vCPUs (AMD EPYC), summing to 11 s.", "Together these used 53 vCPU-minutes."]}}